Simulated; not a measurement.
{"formula": "La3PdAg3", "space_group": "Imm2", "property": "plasma frequency and Fermi velocity", "method": {"name": "r²SCAN", "program": "The DFT code and BoltzTraP2 26.3.1", "known_error": "In our tests on 28 metals, its plasma frequencies missed the measured ones by 13% in the median and were mostly too high, most of all in the magnets Fe and FeSn, at 1.7 and 2.6 times the measured."}, "notes": ["BoltzTraP2 interpolated the bands from 507 irreducible k-points. The sums over the Fermi surface are at 300 K, without spin–orbit coupling. The plasma frequency is Drude's, unscreened. All electrons are taken to have one mean free path λ, which isn't calculated. Correlations that make electrons heavier are left out."], "structure": {"cell": {"a": 3.918, "b": 4.766, "c": 20.053}, "sites": [["La", "2a", 0, 0, 0], ["La", "2a", 0, 0, 0.3633], ["La", "2b", 0, 0.5, 0.1705], ["Pd", "2b", 0, 0.5, 0.6078], ["Ag", "2a", 0, 0, 0.5332], ["Ag", "2a", 0, 0, 0.8193], ["Ag", "2b", 0, 0.5, 0.7414]], "relaxed_in": "r²SCAN", "starting_structure": "a calculated one from the Alexandria database"}, "values": {"plasma_frequency_eV": 3.18, "rms_fermi_velocity_1e5_m_per_s": 3.44, "resistivity_times_mean_free_path_1e-16_ohm_m2": 18.0, "lowest_plasma_frequency_eV": 2.93, "highest_plasma_frequency_eV": 3.56, "resistivity_times_mean_free_path_along_best_axis_1e-16_ohm_m2": 14.5, "resistivity_times_mean_free_path_along_worst_axis_1e-16_ohm_m2": 21.6}, "ground_state": {"method": "r²SCAN", "program": "dft", "energy_above_hull_meV_per_atom": 46, "magnetic_order": "none"}, "notes_on_the_results": {"notes": ["The plasma frequency is 3.56 eV along b, 3.03 along a and 2.93 along c, with a root mean square of 3.18. On their own k-mesh, these sums have 0.88 states per eV and atom at the Fermi level.", "The resistivity times λ is 14.5 × 10⁻¹⁶ Ω m² along b, 19.6 along c and 21.6 along a, with a harmonic mean of 18.0."]}, "run_times": {"this_property": ["r²SCAN single point with band energies (7 atoms, 240 k-points, bands at 76 k-points): 46 s on 4 vCPUs (Intel Xeon).", "r²SCAN single point with band energies, 4 runs (7 atoms, 240 k-points): from 26 s to 53 s (both of those: bands at 320 k-points) on 16 vCPUs (Intel Xeon), summing to 2.4 min.", "BoltzTraP2, band interpolation and Boltzmann transport, 3 runs (7 atoms, 6 bands): from 5 s (214 irreducible k-points) to 7 s (76 irreducible k-points) on 4 vCPUs (Intel Xeon), summing to 18 s.", "Together these used 43 vCPU-minutes."]}}